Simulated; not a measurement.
{"formula": "CuP4O11", "space_group": "P-1", "property": "orbital make-up of the electronic states", "method": {"name": "r²SCAN+U (U = 3 eV on Cu), with Löwdin's projections of the states", "program": "our DFT code", "known_error": "In our tests on eleven compounds of Cr to Ni, VASP's U, which acts on other orbitals than our DFT code's, gave the d states 1 to 9 points more of the valence edge, in one made the lowest empty state another band's, and moved the d states' centre up by up to 0.4 eV and the anion's p down by up to 0.6 in the five where those were compared, while another choice of orbitals often changes a share by 10 to 60% of itself."}, "notes": ["Our DFT code projects the states on free atoms' orbitals, made orthogonal by Löwdin's method, and our own script averages over energy, so counts and shares are approximate.", "A shell's centre is the mean energy of the middle 80% of its filled states, over all its element's atoms, and its marks are the means around their 10% and 90% points. Its count includes its share of the bonds, so a formally empty shell has one too.", "Energies are from the valence-band top, and states are counted down to −12 eV. A shell may have gaps between its marks, so its centre is a mean and needn't be a level. Weight in a distant band can pull a mark far out, and the centre too.", "The U lowers the filled states of the shell that it acts on and raises the empty ones, so these figures depend on its size.", "The shares of the highest filled and the lowest empty state are means over any states that are degenerate with them. Those within 0.3 eV can differ, since a flatter band nearby can outweigh that state.", "The rest of the states lies in shells that aren't named, such as most elements' outer s, or in no orbital, as between the atoms. Most metals' empty p shells aren't projected on, so their neighbours' counts and shares take in part of that weight.", "The remaining notes are on the crystal's structure and ground state.", "In our tests on ten oxides and oxychlorides of divalent Cu, the gap in r²SCAN with a U missed measured ones by 0.4 eV on average, and was from 1.0 too narrow to 0.4 too wide.", "r²SCAN+U can choose the wrong magnetic order, or give one to a crystal that really has none."], "caution": "Some of these results are doubtful; see the notes after them.", "values": {"filled_shells": {"Cu 3d": {"electrons_per_atom": 9.1, "centre_eV": -2.64, "lower_mark_eV": -5.1, "upper_mark_eV": -0.6}, "P 3p": {"electrons_per_atom": 1.1, "centre_eV": -6.24, "lower_mark_eV": -10.4, "upper_mark_eV": -1.7}, "O 2p": {"electrons_per_atom": 4.9, "centre_eV": -3.4, "lower_mark_eV": -7.9, "upper_mark_eV": -0.9}}, "shares_within_0.3_eV_of_the_valence_band_top_percent": {"O 2p": 58, "Cu 3d": 36, "P 3p": 1, "the rest": 4}, "shares_within_0.3_eV_of_the_conduction_band_bottom_percent": {"Cu 3d": 76, "O 2p": 15, "P 3p": 1, "the rest": 7}, "shares_of_the_highest_filled_state_percent": {"O 2p": 49, "Cu 3d": 45, "P 3p": 1, "the rest": 4}, "shares_of_the_lowest_empty_state_percent": {"Cu 3d": 77, "O 2p": 15, "P 3p": 1, "the rest": 8}, "other_spins_edge_below_the_valence_band_top_eV": 0.11, "other_spins_edge_above_the_conduction_band_bottom_eV": 2.72, "top_and_bottom_have_opposite_spins": false}, "structure": {"cell": {"a": 9.206, "b": 9.27, "c": 10.541, "alpha": 69.7, "beta": 70.75, "gamma": 89.73}, "sites": [["Cu", "2i", 0.2273, 0.2734, 0.4987], ["Cu", "2i", 0.2556, 0.7749, 0.984], ["P", "2i", 0.0935, 0.2361, 0.0948], ["P", "2i", 0.0939, 0.4521, 0.2501], ["P", "2i", 0.0945, 0.9013, 0.2381], ["P", "2i", 0.2375, 0.5829, 0.6138], ["P", "2i", 0.2567, 0.9183, 0.4383], ["P", "2i", 0.4107, 0.0964, 0.7138], ["P", "2i", 0.4212, 0.2377, 0.9291], ["P", "2i", 0.4491, 0.5819, 0.7772], ["O", "2i", 0.0391, 0.7287, 0.9505], ["O", "2i", 0.0562, 0.1978, 0.6874], ["O", "2i", 0.0748, 0.0796, 0.2235], ["O", "2i", 0.0792, 0.35, 0.3988], ["O", "2i", 0.0818, 0.5267, 0.7489], ["O", "2i", 0.1535, 0.3577, 0.1433], ["O", "2i", 0.1771, 0.0357, 0.4861], ["O", "2i", 0.1912, 0.6038, 0.176], ["O", "2i", 0.1941, 0.9107, 0.0921], ["O", "2i", 0.196, 0.8576, 0.3419], ["O", "2i", 0.2396, 0.2368, 0.9623], ["O", "2i", 0.2515, 0.5278, 0.4973], ["O", "2i", 0.2513, 0.766, 0.5703], ["O", "2i", 0.2921, 0.9621, 0.8091], ["O", "2i", 0.333, 0.6336, 0.8818], ["O", "2i", 0.3657, 0.5337, 0.6817], ["O", "2i", 0.3806, 0.2222, 0.596], ["O", "2i", 0.4002, 0.3227, 0.3147], ["O", "2i", 0.4339, 0.9715, 0.3539], ["O", "2i", 0.4696, 0.1558, 0.0508], ["O", "2i", 0.4737, 0.1789, 0.8012], ["O", "2i", 0.4866, 0.4133, 0.8609]], "relaxed_in": "r²SCAN+U (U = 3 eV on Cu)", "starting_structure": "a measured one from the Crystallography Open Database"}, "ground_state": {"method": "r²SCAN+U", "program": "our DFT code", "energy_above_hull_meV_per_atom": 0, "magnetic_order": "ferromagnetic", "kind_of_order_is_decided_in_this_method": false}, "notes_on_the_results": {"notes": ["What a shell has below the lowest energy that is counted, as in the 2s bands of N, O and F, is left out, so its count can be short. That limit may run through a band here, so the marks and centres of P 3p may depend on it.", "The remaining notes are on the crystal's structure and ground state.", "The magnetic order is undecided, since the lowest states are too close to rank with confidence.", "The electrons with a U may settle in several states, and this is the lowest that a search found in this cell."]}, "run_times": {"this_property": ["Our DFT code, r²SCAN+U single point with density of states (64 atoms, 3×3×3 k-mesh, 294-point k-mesh for the density of states, spin-polarised): 11 min on 16 vCPUs (AMD EPYC)."]}}